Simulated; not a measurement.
{"series": "Selective deposition: a molecule's loss from a layer of each inhibitor on bare Mo(110), by H₂ [hydrogen]", "what_changes": "the inhibitor", "about": "These values are gathered from the members' own records, and the series may have further members that aren't given here. A pair of members is compared in the methods that have both. The methods disagree on it if two put it in opposite orders, each by more than any stated margin, and it's otherwise too close to tell if one is within that margin. Signs are counted likewise. A percentage is null where the mean size is within the margin. Agreement between methods doesn't show that they're right.", "quantities": [{"quantity": "the energy of the fastest reaction's top, from the reactants, in eV", "methods_and_checks": ["Each member is the first loss from one small, full layer, of a molecule from its better-held half (or of the nearest pairs, for a disulfide). A molecule's going back as it came is left out of the losses by heat. Which sorts were searched depends on what lies near those molecules, such as a proton of the face's, so a difference between members may be their packings' doing. A lower path, or another reaction altogether, may exist. Plane-wave PAW DFT on slabs in the DFT code. Learned potentials proposed the structures, r²SCAN+rVV10 converged them, and any other method is a single point on those. Energies have no zero-point terms. The fastest of the searched reactions is taken for each member, by transition-state theory at 250 °C and 10 Pa, so its sort can change along the series. No rate can exceed the gas's collisions with a site. A star marks what is bound to the surface, and an amorphous face is one small patch, whose sites may not be typical. A product can fall back until its by-product leaves, or until a further step uses it up, which is assumed to take a second. An H atom that splits off an arriving molecule on a metal is assumed not to return. This method's transition states missed our check against measurements: r²SCAN+rVV10 put 18 of 19, mostly of small molecules on silicon and metals, lower against the gas than experiments do, and was off by 0.38 eV on average (76% of their mean size, or 3.7 decades in a rate at 250 °C), and rev-vdW-DF2 by 0.30 eV (59%). A second check judged r²SCAN+rVV10's mean errors by pass marks that we fixed beforehand. Its measurements are mostly of small molecules, and its desorptions mostly of weakly bound ones, near 200 K. The 55 free-energy barriers to desorption from metals were 22% off, mostly too high, which passes, but is no better than guessing one value for all (rev-vdW-DF2 was 30% off, mostly too low, and misses). Without Au and Ag r²SCAN+rVV10's error is 32%, which would miss. The 31 on bare oxides and graphite were 18% off, which passes (rev-vdW-DF2 was 29% off, and misses). The 20 prefactors of desorption were 1.5 decades off, mostly too high, which only just passes, but is no better than guessing one value for all. The 16 free-energy barriers to a first reaction on metals were 26% off, mostly too low, which misses (rev-vdW-DF2 was 26% off, mostly too low, and misses). The 14 free-energy barriers to a layer's decomposition on metals were 51% off, mostly too high, which misses, and is no better than guessing one value for all (rev-vdW-DF2 was 50% off, and misses). The worst was four times too high, in a perfect layer that left its fragments no free site, and 3 more layers gave no value. The 10 chances that a precursor reacts at a collision were 4.2 decades off, too high in 8, which misses, and is no better than guessing one value for all (rev-vdW-DF2 was 4.0 decades off, too high in 8, and misses). About half of those references are our estimates from the dose that saturates a face, whereas the calculation is for its best site. The 12 chances that H₂ or CH₄ reacts at a collision with a metal were 1.6 decades off, too high in 12, which passes (rev-vdW-DF2 was 1.0 decades off, too high in 10, and passes). The 43 full layers' densities were 27% off, which misses. On metals the outcome was right for 42 of 43 molecules that react on heating, and 18 of 27 that leave whole, which misses. Another 5 of its slowest cases hadn't ended. No rate was checked for a precursor of Mo, Ru or Hf, on a native oxide, or for any precursor on a layer. These are calculated steps on ideal slabs, and no forecast of whether or where a film grows, even where the methods agree. A rule that we built on such steps called 22 of 50 published cases of selective deposition rightly (44%), where always saying “no selectivity” gets 25."], "members": [{"member": "BuPO₃H₂ [butylphosphonic acid]", "note": "C₄H₁₀O₃P* + H₂ → BuPO₃H₂ + H*. Another proposed path, which might be lower, came to nothing in DFT. A stretch of its way has no located saddle, and a higher one may lie there. Its cell is the wider one. The layer is crowded, in that its weakest molecule gains 1.9 eV less than a lone one in r²SCAN+rVV10. Any one molecule's loss can relieve that, so a fast loss may only thin the layer.", "r²SCAN+rVV10": 1.08, "rev-vdW-DF2": 1.14, "optB88-vdW": 1.25}, {"member": "BuSH [butanethiol]", "note": "C₄H₉S* + H₂ → BuSH + H*. Its saddle is that of one stage of the reaction, and wasn't joined to the reactants and the product, so a higher one may lie on the way. The saddle relaxes back to a split H₂, whose energy is known only in r²SCAN+rVV10. The other methods' rates shift that by their median difference in 35 like losses on this face. In r²SCAN+rVV10 its products lie 1.26 eV above that top, which can matter more to its rate. Its cell is the wider one. The layer is crowded, in that its weakest molecule gains 0.7 eV less than a lone one in r²SCAN+rVV10. Any one molecule's loss can relieve that, so a fast loss may only thin the layer.", "r²SCAN+rVV10": 0.62, "rev-vdW-DF2": 0.71, "optB88-vdW": 0.86}, {"member": "EtI [iodoethane]", "note": "C₂H₅* + H₂ → C₂H₆ + H*. Its saddle is very loose, or another motion's. Its cell is the wider one. The layer is crowded, in that its weakest molecule gains 0.7 eV less than a lone one in r²SCAN+rVV10. Any one molecule's loss can relieve that, so a fast loss may only thin the layer.", "r²SCAN+rVV10": 0.43, "rev-vdW-DF2": 0.48, "optB88-vdW": 0.48}, {"member": "EtSH [ethanethiol]", "note": "C₂H₅S* + H₂ → EtSH + H*. Its top has no imaginary vibration among the atoms that were moved, so it's very flat, or needs more of the face to move. Where a top has no imaginary vibration, its softest one is taken as the reaction's. In r²SCAN+rVV10 its products lie 0.82 eV above that top, which can matter more to its rate. Its cell is the wider one. The layer is crowded, in that its weakest molecule gains 0.7 eV less than a lone one in r²SCAN+rVV10. Any one molecule's loss can relieve that, so a fast loss may only thin the layer.", "r²SCAN+rVV10": 0.76, "rev-vdW-DF2": 0.78, "optB88-vdW": 0.87}, {"member": "Et₂S [diethyl sulfide]", "note": "C₂H₅S* + H₂ → C₂H₆S + H*. Its saddle is very loose, or another motion's. In r²SCAN+rVV10 its products lie 1.40 eV above that top, which can matter more to its rate. Its cell is the wider one. The layer is crowded, in that its weakest molecule gains 0.8 eV less than a lone one in r²SCAN+rVV10. Any one molecule's loss can relieve that, so a fast loss may only thin the layer.", "r²SCAN+rVV10": 0.47, "rev-vdW-DF2": 0.51, "optB88-vdW": 0.57}, {"member": "HCOOH [formic acid]", "note": "CHO₂* + H₂ → HCOOH + H*. Its saddle is very loose, or another motion's. In r²SCAN+rVV10 its products lie 0.39 eV above that top, which can matter more to its rate. Its cell is the wider one.", "r²SCAN+rVV10": 1.36, "optB88-vdW": 1.45}, {"member": "Hhfac [hexafluoroacetylacetone (enol)]", "note": "C₅HF₆O₂* + H₂ → Hhfac + H*. In r²SCAN+rVV10 its products lie 2.26 eV above that top, which can matter more to its rate. Its cell is the wider one. The layer is crowded, in that its weakest molecule gains 1.4 eV less than a lone one in r²SCAN+rVV10. Any one molecule's loss can relieve that, so a fast loss may only thin the layer. ", "rev-vdW-DF2": 0.92, "optB88-vdW": 1.02}, {"member": "Hthd [2,2,6,6-tetramethyl-3,5-heptanedione (enol)]", "note": "C₁₁H₁₉O₂* + H₂ → Hthd + H*. One of its bonds parts where no saddle was located, so its saddle is that of another stage. In r²SCAN+rVV10 its products lie 2.37 eV above that top, which can matter more to its rate. Its cell is the wider one. The bound molecule has a bond far longer than in the gas (H–H, by 23%), so it's only loosely called whole. ", "r²SCAN+rVV10": 0.63, "rev-vdW-DF2": 0.71, "optB88-vdW": 0.84}, {"member": "MeSH [methanethiol]", "note": "CH₃S* + H₂ → MeSH + H*. In r²SCAN+rVV10 its products lie 0.43 eV above that top, which can matter more to its rate. Its cell is the wider one. The layer is crowded, in that its weakest molecule gains 1.2 eV less than a lone one in r²SCAN+rVV10. Any one molecule's loss can relieve that, so a fast loss may only thin the layer.", "r²SCAN+rVV10": 0.95, "rev-vdW-DF2": 0.98, "optB88-vdW": 1.04}, {"member": "MeSO₃H [methanesulfonic acid]", "note": "CH₃O₃S* + H₂ → MeSO₃H + H*. A stretch of its way has no located saddle, and a higher one may lie there. Its top has no imaginary vibration among the atoms that were moved, so it's very flat, or needs more of the face to move. Where a top has no imaginary vibration, its softest one is taken as the reaction's. In r²SCAN+rVV10 its products lie 0.64 eV above that top, which can matter more to its rate. Its cell is the wider one. The layer is crowded, in that its weakest molecule gains 1.3 eV less than a lone one in r²SCAN+rVV10. Any one molecule's loss can relieve that, so a fast loss may only thin the layer. ", "rev-vdW-DF2": 0.87, "optB88-vdW": 0.93}, {"member": "NMe₃ [trimethylamine]", "note": "C₃H₈N* + H₂ → NMe₃ + H*. Its saddle is very loose, or another motion's. Its cell is the wider one. The layer is crowded, in that its weakest molecule gains 0.7 eV less than a lone one in r²SCAN+rVV10. Any one molecule's loss can relieve that, so a fast loss may only thin the layer.", "r²SCAN+rVV10": 0.11, "rev-vdW-DF2": 0.17, "optB88-vdW": 0.27}, {"member": "OctPO₃H₂ [octylphosphonic acid]", "note": "C₈H₁₈O₃P* + H₂ → OctPO₃H₂ + H*. In r²SCAN+rVV10 its products lie 0.59 eV above that top, which can matter more to its rate. Its cell is the wider one. The layer is crowded, in that its weakest molecule gains 1.6 eV less than a lone one in r²SCAN+rVV10. Any one molecule's loss can relieve that, so a fast loss may only thin the layer. ", "r²SCAN+rVV10": 1.09, "rev-vdW-DF2": 1.16, "optB88-vdW": 1.25}, {"member": "PhNMe₂ [N,N-dimethylaniline]", "note": "C₈H₁₀N* + H₂ → PhNMe₂ + H*. In r²SCAN+rVV10 its products lie 1.83 eV above that top, which can matter more to its rate. Its cell is the wider one. The layer is crowded, in that its weakest molecule gains 0.8 eV less than a lone one in r²SCAN+rVV10. Any one molecule's loss can relieve that, so a fast loss may only thin the layer.", "r²SCAN+rVV10": 0.43, "rev-vdW-DF2": 0.51, "optB88-vdW": 0.59}, {"member": "Si(nPr)(OMe)₃ [trimethoxy(propyl)silane]", "note": "C₅H₁₃O₂Si* + H₂ → C₅H₁₄O₂Si + H*. Its top has no imaginary vibration among the atoms that were moved, so it's very flat, or needs more of the face to move. Its saddle is very loose, or another motion's. An estimate of a top's vibrations is raised by 0.07 eV at 500 K, which is the median excess of the calculated ones in like losses. Its cell is the wider one. The layer is crowded, in that its weakest molecule gains 1.0 eV less than a lone one in r²SCAN+rVV10. Any one molecule's loss can relieve that, so a fast loss may only thin the layer.", "rev-vdW-DF2": 0.93, "optB88-vdW": 0.92}, {"member": "SiMe₂(nOct)(NMe₂) [(dimethylamino)dimethyl(octyl)silane]", "note": "C₁₂H₂₈NSi* + H₂ → SiMe₂(nOct)(NMe₂) + H*. Its saddle is very loose, or another motion's. Its cell is the wider one. The layer is crowded, in that its weakest molecule gains 1.4 eV less than a lone one in r²SCAN+rVV10. Any one molecule's loss can relieve that, so a fast loss may only thin the layer.", "r²SCAN+rVV10": 0.84, "rev-vdW-DF2": 0.84, "optB88-vdW": 0.82}, {"member": "SiMe₃(NEt₂) [(diethylamino)trimethylsilane]", "note": "C₃H₉Si* + H₂ → C₃H₁₀Si + H*. Another proposed path, which might be lower, came to nothing in DFT. Its saddle is very loose, or another motion's. Its cell is the wider one.", "rev-vdW-DF2": 0.56, "optB88-vdW": 0.57}, {"member": "SiMe₃(OMe) [methoxytrimethylsilane]", "note": "C₄H₁₁OSi* + H₂ → SiMe₃(OMe) + H*. A stretch of its way has no located saddle, and a higher one may lie there. One of its bonds parts where no saddle was located, so its saddle is that of another stage. In r²SCAN+rVV10 its products lie 0.31 eV above that top, which can matter more to its rate. Its cell is the wider one. The bound molecule has a bond far longer than in the gas (H–H, by 24%), so it's only loosely called whole.", "r²SCAN+rVV10": 0.07, "rev-vdW-DF2": 0.17}, {"member": "SiPh(OMe)₃ [trimethoxy(phenyl)silane]", "note": "C₉H₁₃O₃Si* + H₂ → SiPh(OMe)₃ + H*. In r²SCAN+rVV10 its products lie 3.22 eV above that top, which can matter more to its rate. Its cell is the wider one. The layer is crowded, in that its weakest molecule gains 0.3 eV less than a lone one in r²SCAN+rVV10. Any one molecule's loss can relieve that, so a fast loss may only thin the layer. ", "r²SCAN+rVV10": -0.01, "rev-vdW-DF2": 0.08, "optB88-vdW": 0.11}, {"member": "butanal", "note": "C₄H₇O* + H₂ → butanal + H*. Its saddle is very loose, or another motion's. Its cell is the wider one. The layer is crowded, in that its weakest molecule gains 1.8 eV less than a lone one in r²SCAN+rVV10. Any one molecule's loss can relieve that, so a fast loss may only thin the layer.", "rev-vdW-DF2": 0.88, "optB88-vdW": 0.77}, {"member": "iPrOH [isopropanol]", "note": "C₃H₇O* + H₂ → iPrOH + H*. One of its bonds parts where no saddle was located, so its saddle is that of another stage. In r²SCAN+rVV10 its products lie 0.39 eV above that top, which can matter more to its rate. Its cell is the wider one. The layer is crowded, in that its weakest molecule gains 0.5 eV less than a lone one in r²SCAN+rVV10. Any one molecule's loss can relieve that, so a fast loss may only thin the layer. ", "r²SCAN+rVV10": 0.38, "rev-vdW-DF2": 0.45, "optB88-vdW": 0.56}, {"member": "nPrCOOH [butanoic acid]", "note": "C₄H₇O* + H₂ → C₄H₈O + H*. One of its bonds parts where no saddle was located, so its saddle is that of another stage. In r²SCAN+rVV10 its products lie 0.55 eV above that top, which can matter more to its rate. Another path is quicker, but mostly turns back (C₄H₇O* + H₂ → C₄H₈O + H*). Its cell is the wider one. The layer is crowded, in that its weakest molecule gains 1.3 eV less than a lone one in r²SCAN+rVV10. Any one molecule's loss can relieve that, so a fast loss may only thin the layer. ", "r²SCAN+rVV10": 0.41, "rev-vdW-DF2": 0.47, "optB88-vdW": 0.48}, {"member": "pyridine", "note": "C₅H₄N* + H₂ → pyridine + H*. Its saddle is DFT's version of a proposed path's top, and wasn't joined to the reactants and the product, so a higher one may lie on the way. The saddle relaxes back to a split H₂, whose energy is known only in r²SCAN+rVV10. The other methods' rates shift that by their median difference in 35 like losses on this face. In r²SCAN+rVV10 its products lie 0.94 eV above that top, which can matter more to its rate. Its cell is the wider one. The layer is crowded, in that its weakest molecule gains 1.4 eV less than a lone one in r²SCAN+rVV10. Any one molecule's loss can relieve that, so a fast loss may only thin the layer.", "r²SCAN+rVV10": 0.02, "rev-vdW-DF2": 0.14}]}, {"quantity": "the fastest reaction's barrier from the bound molecule, in eV"}, {"quantity": "the fastest reaction's effective free-energy barrier G at 250 °C and 10 Pa, in eV, such that its rate for a site is (kT/h) exp(−G/kT)"}]}